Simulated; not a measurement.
{"formula": "CrCo2", "space_group": "Cmcm", "property": "Bader charges", "method": {"name": "r²SCAN, with Bader's analysis of the density", "program": "our DFT code", "known_error": "In our tests on over 100 crystals, our DFT code's and VASP's mean charges of an element differed by 0.01 e in the median, and by about 0.3 e at most, in perchlorates, where our DFT code's match a calculation with all the electrons."}, "notes": ["Sites are numbered by element in the order of the structure's list, and are given only where an element's atoms differ by 0.05 e or more.", "A Bader charge is not an oxidation state: in a salt it's usually smaller, and in an alloy it also counts how the atoms share the space.", "Our own script averages the atoms' charges, and gives any maximum of the density on a bond between two like atoms of a non-metal or metalloid to those atoms.", "Electrons between the atoms, as in an electride, count as an atom's unless the density has a maximum there.", "The remaining notes are on the crystal's structure and ground state.", "r²SCAN puts the magnetic metals Cr, Fe and Co too low in energy beside many of their compounds, so one that has been made can seem unstable, most of all where that element is among its competing phases.", "r²SCAN can give a metal moments that are too large, or that the real one lacks, and can choose the wrong order."], "caution": "The crystal's structure or ground state is in some doubt; see the notes after the results.", "structure": {"cell": {"a": 2.562, "b": 12.79, "c": 4.053}, "sites": [["Cr", "4c", 0, 0.1065, 0.25], ["Co", "4c", 0, 0.4419, 0.25], ["Co", "4c", 0, 0.7755, 0.25]], "relaxed_in": "r²SCAN", "starting_structure": "a calculated one from the Alexandria database"}, "values": {"mean_charges_e": {"Cr": 0.64, "Co": -0.32}, "charges_of_unlike_sites_e": {"Co1": -0.42, "Co2": -0.22}, "mean_basin_volumes_Å3": {"Cr": 10.0, "Co": 11.6}}, "ground_state": {"method": "r²SCAN", "program": "our DFT code", "energy_above_hull_meV_per_atom": 242, "magnetic_order": "antiferromagnetic"}, "notes_on_the_results": {"notes": ["The remaining notes are on the crystal's structure and ground state.", "Learned potentials relaxed some other structures of this formula and put them higher, and DFT didn't calculate them, so one may still be lower.", "In its magnetic order, a distortion strains the crystal by up to 0.3% and shifts atoms by up to 0.07 Å, which is averaged out in the structure that is given."]}, "run_times": {"this_property": ["Our DFT code, r²SCAN single point with Bader charges (12 atoms, 640 k-points, spin-polarised): 65 s on 16 vCPUs (AMD EPYC)."]}}